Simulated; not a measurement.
{"formula": "Ta2Nb3W2", "space_group": "C2/m", "property": "electric field gradients and quadrupole couplings", "method": {"name": "r²SCAN", "program": "dft", "known_error": "In our tests on 74 crystals, 83 quadrupole couplings of various elements lay typically 10% from the measured ones, and within 25% four times in five, though small ones can be far off."}, "notes": ["The gradients are for atoms at rest. Vzz is the tensor's principal value of largest size. A coupling is the size of eQVzz/h, for the isotope's tabulated quadrupole moment Q (Stone, IAEA, INDC(NDS)-0833, 2021). A site's number counts its element's sites in the structure's order.", "Spin–orbit coupling is left out, which can move the gradients at and beside Ta and W. In our tests it moved some heavy elements' by next to nothing, and Bi's in Bi₂Se₃ by over half.", "We haven't compared a gradient at W with measurement, so the known error doesn't cover it."], "caution": "Some of these results are doubtful; see the notes after them.", "values": {"sites": {"Ta": {"Vzz_1e21_V_per_m2": 2.52, "asymmetry": 0.74, "isotope": "181Ta", "quadrupole_coupling_size_MHz": 193, "highest_NQR_line_MHz": 39.0}, "Nb1": {"Vzz_1e21_V_per_m2": -3.52, "asymmetry": 0.07, "Vzz_axis": "towards a neighbouring W", "isotope": "93Nb", "quadrupole_coupling_size_MHz": 27.2, "highest_NQR_line_MHz": 4.54}, "Nb2": {"Vzz_1e21_V_per_m2": 2.14, "asymmetry": 0.73, "Vzz_axis": "at 62° to its shortest bond (to W)", "isotope": "93Nb", "quadrupole_coupling_size_MHz": 16.6, "highest_NQR_line_MHz": 2.64}, "W": {"Vzz_1e21_V_per_m2": -5.42, "asymmetry": 0.38}}}, "structure": {"cell": {"a": 9.808, "b": 4.579, "c": 5.429, "beta": 95.99}, "sites": [["Ta", "4i", 0.4246, 0, 0.712], ["Nb", "2a", 0, 0, 0], ["Nb", "4i", 0.2838, 0, 0.1541], ["W", "4i", 0.1389, 0, 0.572]], "relaxed_in": "r²SCAN", "starting_structure": "a calculated one from the Alexandria database"}, "ground_state": {"method": "r²SCAN", "program": "dft", "energy_above_hull_meV_per_atom": 24, "magnetic_order": "none"}, "notes_on_the_results": {"notes": ["By Löwdin's projections, Nb1's d orbitals hold 4.44 electrons, and dxy + dx²−y² − (dxz + dyz)/2 − dz² is +0.06, with z along the axis of Vzz; Nb2's d orbitals hold 4.37 electrons, and dxy + dx²−y² − (dxz + dyz)/2 − dz² is −0.01, with z along the axis of Vzz. These counts move charge from anions to cations, so they compare only between sites with like neighbours, and to about 0.03 electron. A positive imbalance makes Vzz more positive, but uneven p orbitals, which aren't counted, often outweigh it.", "At Ta and W, a coarser mesh of k-points may change the gradient by up to a quarter, or by 0.04 × 10²¹ V/m² where it is small."]}, "run_times": {"this_property": ["r²SCAN single point with electric field gradients, 2 runs (7 atoms): 16 s (1,620 k-points) and 29 s (3,240 k-points) on 16 vCPUs (AMD EPYC).", "r²SCAN single point (7 atoms, 750 k-points): 11 s on 16 vCPUs (AMD EPYC).", "Together these used 15 vCPU-minutes."]}}